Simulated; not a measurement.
{"formula": "LiRh(SO4)2", "space_group": "C2/m", "property": "Bader charges", "method": {"name": "r²SCAN, with Bader's analysis of the density", "program": "our DFT code", "known_error": "In our tests on over 100 crystals, our DFT code's and VASP's mean charges of an element differed by 0.01 e in the median, and by about 0.3 e at most, in perchlorates, where our DFT code's match a calculation with all the electrons."}, "notes": ["Sites are numbered by element in the order of the structure's list, and are given only where an element's atoms differ by 0.05 e or more.", "A Bader charge is not an oxidation state: in a salt it's usually smaller, and in an alloy it also counts how the atoms share the space.", "Our own script averages the atoms' charges, and gives any maximum of the density on a bond between two like atoms of a non-metal or metalloid to those atoms.", "The remaining notes are on the crystal's structure and ground state.", "In our tests on compounds of Rh, Ir, Pd, Pt or Au with oxygen or a halogen, the gap in r²SCAN was typically 30 to 50% narrower than HSE06's, which may itself be too wide."], "structure": {"cell": {"a": 7.873, "b": 5.174, "c": 6.499, "beta": 92.01}, "sites": [["Li", "2a", 0, 0, 0], ["Rh", "2c", 0, 0, 0.5], ["S", "4i", 0.3473, 0, 0.2672], ["O", "4i", 0.2431, 0, 0.082], ["O", "4i", 0.254, 0, 0.4614], ["O", "8j", 0.0383, 0.2654, 0.7312]], "relaxed_in": "r²SCAN", "starting_structure": "a calculated one, made by putting other elements into a structure from the Materials Project or the Crystallography Open Database and relaxing it with the learned potential PET-OMat"}, "values": {"mean_charges_e": {"Li": 0.93, "Rh": 1.55, "S": 4.06, "O": -1.33}, "charges_of_unlike_sites_e": {"O1": -1.4, "O2": -1.3, "O3": -1.3}, "mean_basin_volumes_Å3": {"Li": 3.3, "Rh": 11.7, "S": 3.6, "O": 13.8}}, "ground_state": {"method": "r²SCAN", "program": "our DFT code", "energy_above_hull_meV_per_atom": 0, "magnetic_order": "none"}, "run_times": {"this_property": ["Our DFT code, r²SCAN single point with Bader charges (12 atoms, 288 k-points): 46 s on 4 vCPUs (Intel Xeon)."]}}